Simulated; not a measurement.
{"material": "P-3m1 ZrTe₂(0001) on Fm-3m DyH₂(111)", "family": "joints between two conductors", "design": {"substrate": "DyH2", "film": "ZrTe2", "fit": 1}, "method": "One abrupt interface between two stoichiometric slabs in vacuum, at 0 K, with the film strained to the substrate. Indices are on the axes of each space group's standard setting. Each crystal was relaxed beforehand in r²SCAN+rVV10 in VASP. The learned potential PET-MAD ranked its faces and endings, and with D3 chose the arrangement, and but for magnetic metals and some other magnets set the film's thinning and inner displacements and each slab's far face, which DFT holds as they are. r²SCAN+rVV10 in our DFT code (PAW, 480 eV, dipole correction) relaxed up to 6 Å on each side of the interface, and the same atoms of each slab alone, for up to three pairs of endings. The values are those of the pair with the highest work of separation less the cost of its two cuts, which is the potential's less what the bare slabs gain in DFT.", "check_against_measurements": {"summary": "The works were compared with published values for 30 pairs. The 6 pairs of solid elements, whose values rest on estimated surface energies, were 0.27 J/m² off (root mean square), but the 24 of a metal on a carbide, nitride or boride, mostly measured as liquid drops and then raised by 28% (the median by which the solid metals' calculated surface energies exceed their liquids' measured surface tensions), were 1.3 J/m² too high on average, and their differences hardly beat predicting none (1.15 against 1.26 J/m²). The work functions of 41 faces, nearly all of elements, were 0.31 eV off, and 0.11 eV too low on average. Works between other compounds, and the distance, are unchecked. About a fifth of the library was added after this comparison: most of its magnets, ordered alloys and semimetals, every crystal of over 24 atoms, and those with Pr, Nd or a noble gas.", "properties": {"work of separation": {"bar": "missed, with an error in a change of 1.18 J/m², against a bar of 0.45 and 1.44 for predicting no change", "least_change_taken_as_resolved": "1.45 J/m²"}, "contact potential": {"bar": "missed, with an error in a change of 0.41 eV, against a bar of 0.30 and 0.82 for predicting no change", "least_change_taken_as_resolved": "0.45 eV"}}}, "known_limit": "Where our DFT code holds a lanthanide's 4f shell in the core, it uses pslibrary's PAW files with an added f projector. That projector was set by agreement with VASP, so a repeat in VASP isn't wholly independent.", "warnings": ["The 4f electrons of Dy are held in the core, as for a trivalent atom, by pslibrary's PAW files with an added f projector that was set by agreement with VASP.", "Nothing tests how far the two crystals would react in time, or whether this interface could be grown. Other faces, endings or oxygen contents can give very different values."], "caution": "Some of these results are doubtful; see the notes after them.", "substrate": {"formula": "DyH2", "space_group": "Fm-3m", "lattice_lengths_A": [5.168, 5.168, 5.168], "face": "(111)", "cells_in_the_ending": 1, "outer_planes_before_relaxing": "H, Dy at 0.7 Å, H at 1.5 Å, H at 3.0 Å", "on_the_relaxed_bare_face": "each element's outermost atom lies at a depth of 0.0 Å for H and 0.9 Å for Dy", "bare_work_function_eV": 2.96}, "film": {"formula": "ZrTe2", "space_group": "P-3m1", "lattice_lengths_A": [3.989, 3.989, 6.779], "face": "(0001)", "cells_in_the_ending": 1, "outer_planes_before_relaxing": "Te, Zr at 1.8 Å", "on_the_relaxed_bare_face": "each element's outermost atom lies at a depth of 0.0 Å for Te and 1.7 Å for Zr", "note": "The lattice lengths are the unstrained crystal's, and the bare levels the strained film's.", "bare_work_function_eV": 5.13}, "fit": "7 cells of ZrTe₂(0001) on 9 of DyH₂(111), with [1-540] along [10-1], in 104.1 Å² and 150 atoms; the film is strained by +3.9% and +3.9% in the plane and −3.5% along its normal", "values": {"work_of_separation_J_per_m2": 0.95, "shortest_distance_across_A": 2.81, "contact_potential_eV": 2.16}, "standard_errors": {"contact_potential_eV": 0.14}, "definitions": {"work_of_separation_J_per_m2": "The energy to part the interface into two relaxed slabs, with the film still strained.", "shortest_distance_across_A": "The shortest distance between an atom of the substrate and one of the film.", "contact_potential_eV": "The film's work function less the substrate's, on the bare faces that join.", "standard_errors": "Rough allowances for tied endings, a field in a slab, charge in r²SCAN's bands or a semimetal's gap on the k-mesh. They aren't statistical, and leave out the method's own error."}, "search": ["the learned potential PET-MAD, with D3's dispersion, relaxed 32 placings, and has a work of separation of 1.21 J/m² for this one", "DyH₂ ends, before relaxing and in one cell of its face, in H, Dy at 0.7 Å, H at 1.5 Å, H at 3.0 Å", "ZrTe₂ ends, before relaxing and in one cell of its face, in Te, Zr at 1.8 Å", "the potential has no spin, and was given Y in place of Dy"], "other_endings": [], "bonding": "shortest distance across 2.81 Å (Te–H, the film's atom first); contacts within 1.17 times their covalent radii and 0.7 Å of both atoms' shortest: Te–Dy 11.5 per nm² at 3.09–3.37 Å", "structure": {"cell_A": [[10.964, 0.0, 0.0], [-5.482, 9.495, 0.0], [0.0, 0.0, 35.84]], "symbols": "H Dy H H Dy H H Dy H H Dy H H Dy H H Dy H H Dy H H Dy H H Dy H H Dy H H Dy H H Dy H H Dy H H Dy H H Dy H H Dy H H Dy H H Dy H H Dy H H Dy H H Dy H H Dy H H Dy H H Dy H H Dy H H Dy H H Dy H H Dy H H Dy H H Dy H H Dy H H Dy H H Dy H H Dy H H Dy H H Dy H Te Zr Te Te Zr Te Te Zr Te Te Zr Te Te Zr Te Te Zr Te Te Zr Te Te Zr Te Te Zr Te Te Zr Te Te Zr Te Te Zr Te Te Zr Te Te Zr Te", "substrate_atoms": 108, "positions_from_the_learned_potential_A": [[-0.01, 2.11, 6.58], [5.47, 9.49, 7.51], [1.82, 1.05, 8.19], [5.47, 9.49, 9.7], [1.82, 1.05, 10.48], [-0.01, 2.11, 11.23], [1.84, 1.05, 12.74], [0.0, 2.1, 13.44], [-5.48, 9.49, 14.32], [0.01, 2.09, 15.7], [10.95, 0.01, 16.57], [1.81, 1.13, 16.84], [-1.83, 5.28, 6.58], [9.13, 3.16, 7.51], [-0.01, 4.22, 8.19], [9.13, 3.16, 9.7], [-0.01, 4.22, 10.48], [-1.84, 5.27, 11.23], [-0.0, 4.22, 12.72], [-1.84, 5.28, 13.44], [9.14, 3.16, 14.2], [-1.85, 5.29, 15.7], [-1.79, 3.15, 16.41], [0.0, 4.23, 17.01], [-3.66, 8.44, 6.58], [7.3, 6.33, 7.51], [-1.84, 7.38, 8.19], [7.3, 6.33, 9.7], [-1.83, 7.38, 10.48], [-3.66, 8.44, 11.23], [-1.84, 7.4, 12.74], [-3.66, 8.44, 13.49], [7.3, 6.33, 14.31], [-3.66, 8.47, 15.76], [-3.64, 6.35, 16.56], [-1.84, 7.44, 16.87], [3.65, 2.11, 6.58], [-1.83, 9.49, 7.51], [5.47, 1.05, 8.19], [-1.84, 9.49, 9.7], [5.48, 1.05, 10.48], [3.65, 2.11, 11.23], [5.48, 1.06, 12.76], [3.66, 2.12, 13.46], [3.65, 0.02, 14.32], [3.64, 2.15, 15.74], [3.64, 0.06, 16.56], [5.49, 1.06, 16.0], [1.82, 5.28, 6.58], [1.82, 3.16, 7.51], [3.64, 4.22, 8.19], [1.82, 3.16, 9.7], [3.65, 4.22, 10.48], [1.82, 5.27, 11.23], [3.67, 4.22, 12.74], [1.83, 5.29, 13.45], [1.83, 3.18, 14.2], [1.84, 5.3, 15.7], [1.83, 3.21, 16.41], [3.71, 4.21, 16.87], [-0.01, 8.44, 6.58], [-0.01, 6.33, 7.51], [1.82, 7.38, 8.19], [-0.01, 6.33, 9.7], [1.82, 7.38, 10.48], [-0.01, 8.44, 11.23], [1.83, 7.4, 12.74], [-0.01, 8.44, 13.46], [-0.01, 6.34, 14.2], [-0.03, 8.42, 15.74], [-0.03, 6.32, 16.41], [1.78, 7.33, 16.86], [7.3, 2.11, 6.58], [1.82, 9.49, 7.51], [9.12, 1.05, 8.19], [1.82, 9.49, 9.7], [9.13, 1.05, 10.48], [7.3, 2.11, 11.23], [9.13, 1.04, 12.74], [7.31, 2.1, 13.46], [1.81, 9.49, 14.32], [7.35, 2.11, 15.74], [1.8, 9.46, 16.56], [9.1, 1.03, 16.89], [5.48, 5.28, 6.58], [5.47, 3.16, 7.51], [7.3, 4.22, 8.19], [5.47, 3.16, 9.7], [7.3, 4.22, 10.48], [5.47, 5.27, 11.23], [7.29, 4.21, 12.74], [5.48, 5.28, 13.49], [5.49, 3.16, 14.32], [5.51, 5.28, 15.77], [5.54, 3.16, 16.56], [7.39, 4.21, 16.86], [3.65, 8.44, 6.58], [3.65, 6.33, 7.51], [5.47, 7.38, 8.19], [3.65, 6.33, 9.7], [5.48, 7.38, 10.48], [3.65, 8.44, 11.23], [5.48, 7.39, 12.75], [3.66, 8.43, 13.49], [3.66, 6.34, 14.32], [3.64, 8.42, 15.77], [3.66, 6.32, 16.58], [5.49, 7.39, 17.05], [0.8, 2.0, 29.26], [3.14, 1.54, 27.57], [-3.91, 9.24, 25.88], [0.87, 1.95, 22.75], [3.15, 1.51, 20.99], [-3.83, 9.11, 19.23], [-2.34, 4.72, 29.26], [0.01, 4.25, 27.57], [9.41, 2.45, 25.88], [-2.43, 4.66, 22.75], [-0.0, 4.26, 21.22], [9.47, 2.51, 19.4], [7.84, 0.65, 29.26], [10.19, 0.18, 27.57], [3.14, 7.88, 25.88], [7.86, 0.66, 22.63], [10.29, 0.19, 21.03], [3.21, 8.01, 19.22], [5.5, 7.43, 29.26], [-3.12, 6.97, 27.57], [6.27, 5.17, 25.88], [5.49, 7.42, 22.71], [-3.17, 6.87, 21.03], [6.13, 5.15, 19.23], [4.71, 3.36, 29.26], [7.06, 2.9, 27.57], [5.49, 1.1, 25.88], [4.67, 3.37, 22.62], [7.01, 2.91, 20.99], [5.49, 1.09, 19.1], [-1.55, 8.79, 29.26], [0.79, 8.32, 27.57], [-0.77, 6.52, 25.88], [-1.56, 8.75, 22.62], [0.83, 8.35, 20.99], [-0.76, 6.43, 19.4], [1.58, 6.07, 29.26], [3.93, 5.61, 27.57], [2.36, 3.81, 25.88], [1.58, 6.16, 22.75], [3.85, 5.71, 21.02], [2.25, 3.84, 19.38]], "relaxed_positions_A": [[-0.01, 2.11, 6.58], [5.47, 9.49, 7.51], [1.82, 1.05, 8.19], [5.47, 9.49, 9.7], [1.82, 1.05, 10.48], [-0.01, 2.11, 11.23], [1.82, 1.05, 12.71], [-0.0, 2.12, 13.44], [-5.49, 9.49, 14.27], [0.01, 2.09, 15.67], [10.93, 0.01, 16.52], [1.78, 1.16, 16.84], [-1.83, 5.28, 6.58], [9.13, 3.16, 7.51], [-0.01, 4.22, 8.19], [9.13, 3.16, 9.7], [-0.01, 4.22, 10.48], [-1.84, 5.27, 11.23], [-0.01, 4.22, 12.69], [-1.84, 5.27, 13.44], [9.13, 3.16, 14.15], [-1.87, 5.28, 15.67], [-1.79, 3.15, 16.33], [-0.01, 4.23, 16.97], [-3.66, 8.44, 6.58], [7.3, 6.33, 7.51], [-1.84, 7.38, 8.19], [7.3, 6.33, 9.7], [-1.83, 7.38, 10.48], [-3.66, 8.44, 11.23], [-1.85, 7.39, 12.71], [-3.67, 8.45, 13.48], [7.3, 6.34, 14.28], [-3.67, 8.47, 15.71], [-3.65, 6.36, 16.51], [-1.85, 7.45, 16.86], [3.65, 2.11, 6.58], [-1.83, 9.49, 7.51], [5.47, 1.05, 8.19], [-1.84, 9.49, 9.7], [5.48, 1.05, 10.48], [3.65, 2.11, 11.23], [5.47, 1.06, 12.74], [3.63, 2.13, 13.43], [3.64, 0.02, 14.27], [3.64, 2.17, 15.73], [3.6, 0.06, 16.48], [5.47, 1.06, 15.81], [1.82, 5.28, 6.58], [1.82, 3.16, 7.51], [3.64, 4.22, 8.19], [1.82, 3.16, 9.7], [3.65, 4.22, 10.48], [1.82, 5.27, 11.23], [3.66, 4.23, 12.71], [1.82, 5.28, 13.44], [1.83, 3.17, 14.15], [1.84, 5.31, 15.67], [1.82, 3.22, 16.33], [3.7, 4.2, 16.86], [-0.01, 8.44, 6.58], [-0.01, 6.33, 7.51], [1.82, 7.38, 8.19], [-0.01, 6.33, 9.7], [1.82, 7.38, 10.48], [-0.01, 8.44, 11.23], [1.82, 7.4, 12.71], [-0.02, 8.42, 13.43], [-0.02, 6.34, 14.15], [-0.05, 8.42, 15.72], [-0.05, 6.31, 16.33], [1.75, 7.31, 16.87], [7.3, 2.11, 6.58], [1.82, 9.49, 7.51], [9.12, 1.05, 8.19], [1.82, 9.49, 9.7], [9.13, 1.05, 10.48], [7.3, 2.11, 11.23], [9.13, 1.04, 12.71], [7.33, 2.11, 13.43], [1.81, 9.49, 14.27], [7.35, 2.09, 15.72], [1.8, 9.43, 16.47], [9.08, 1.03, 16.87], [5.48, 5.28, 6.58], [5.47, 3.16, 7.51], [7.3, 4.22, 8.19], [5.47, 3.16, 9.7], [7.3, 4.22, 10.48], [5.47, 5.27, 11.23], [7.29, 4.22, 12.71], [5.48, 5.27, 13.48], [5.48, 3.16, 14.27], [5.5, 5.28, 15.71], [5.55, 3.19, 16.47], [7.41, 4.21, 16.87], [3.65, 8.44, 6.58], [3.65, 6.33, 7.51], [5.47, 7.38, 8.19], [3.65, 6.33, 9.7], [5.48, 7.38, 10.48], [3.65, 8.44, 11.23], [5.47, 7.39, 12.73], [3.64, 8.44, 13.48], [3.65, 6.33, 14.28], [3.63, 8.42, 15.71], [3.66, 6.31, 16.53], [5.48, 7.39, 16.99], [0.77, 2.0, 29.23], [3.12, 1.53, 27.54], [-3.93, 9.23, 25.85], [0.89, 1.95, 22.72], [3.14, 1.47, 20.88], [-3.82, 9.05, 19.14], [-2.36, 4.71, 29.23], [-0.02, 4.24, 27.54], [9.38, 2.45, 25.85], [-2.48, 4.63, 22.69], [-0.01, 4.24, 21.2], [9.51, 2.5, 19.34], [7.82, 0.64, 29.23], [10.17, 0.18, 27.54], [3.12, 7.87, 25.85], [7.86, 0.66, 22.54], [10.36, 0.2, 20.96], [3.24, 8.03, 19.15], [5.47, 7.42, 29.23], [-3.15, 6.96, 27.54], [6.25, 5.16, 25.85], [5.48, 7.41, 22.65], [-3.16, 6.86, 20.99], [6.07, 5.15, 19.16], [4.69, 3.35, 29.23], [7.03, 2.89, 27.54], [5.47, 1.09, 25.85], [4.64, 3.36, 22.55], [6.95, 2.87, 20.9], [5.48, 1.06, 18.95], [-1.58, 8.78, 29.23], [0.77, 8.31, 27.54], [-0.8, 6.51, 25.85], [-1.55, 8.74, 22.55], [0.85, 8.34, 20.89], [-0.79, 6.37, 19.33], [1.56, 6.06, 29.23], [3.9, 5.6, 27.54], [2.33, 3.8, 25.85], [1.55, 6.16, 22.71], [3.81, 5.74, 20.96], [2.22, 3.87, 19.33]], "largest_force_eV_per_A": 0.041}, "notes_on_the_results": {"warnings": ["ZrTe₂ has few states at its Fermi level, which its faces, strain or doping can therefore move, and it's calculated without spin–orbit coupling. On this k-mesh its slab shows a gap of 0.28 eV, within which that level is unsure, and the standard errors allow half of it.", "The joined cell has rearranged, moving an atom of H in DyH₂ by 1.4 Å, and another search could end elsewhere."]}, "run_times": ["structure search with the learned potential PET-MAD and D3 (150 atoms): 207 s on 16 vCPUs (AMD EPYC).", "r²SCAN+rVV10 relaxation of a slab in our DFT code, 3 runs (42 to 150 atoms): 42 to 221 s each on 16 vCPUs (AMD EPYC, Intel Xeon).", "r²SCAN+rVV10 single point of a slab in our DFT code (150 atoms): 620 s on 60 vCPUs (Intel Xeon).", "r²SCAN+rVV10 single point of a slab in our DFT code, 2 runs (42 to 108 atoms): 133 to 201 s each on 16 vCPUs (AMD EPYC)."]}